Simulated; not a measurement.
{"formula": "Sc6CP2", "space_group": "P2_1/c", "property": "relaxed structure and formation energy", "method": {"name": "r²SCAN", "program": "dft", "known_error": "On compounds other than oxides and halides in our tests, it missed measured formation enthalpies by 0.06 eV per atom and volumes by 1.6% on average. Its competing phases and elements may have used any of our builds. Put on one zero, their energies agreed within 0.13 meV per atom in nine of ten, but about one magnetic run in fifty ended in another state."}, "notes": ["A learned potential took the relaxation's first steps, and DFT finished it. No distortion of lower symmetry was looked for, except any that an order of spins or orbitals brings, so the crystal may be unstable against one.", "The hull is built from a list of measured and predicted phases of these elements, in the same method. Most of those were relaxed by a learned potential and then loosely by DFT, which in a few left the potential's cell as it was.", "In our tests the cohesive energies of 22 transition metals missed by 0.4 eV per atom on average, and a compound carries its elements' errors in proportion.", "The states at the Fermi level are averaged over about 0.1 eV.", "A label such as Sc1 counts that element's sites, in the structure's order.", "Our list of phases has no other structure of this formula, so none was compared."], "caution": "Some of these results are doubtful; see the notes after them.", "structure": {"cell": {"a": 5.788, "b": 6.826, "c": 10.107, "beta": 122.73}, "sites": [["Sc", "4e", 0.118, 0.0332, 0.2496], ["Sc", "4e", 0.2011, 0.6965, 0.0552], ["Sc", "4e", 0.3786, 0.1693, 0.0543], ["C", "2a", 0, 0, 0], ["P", "4e", 0.3148, 0.1167, 0.7528]], "relaxed_in": "r²SCAN", "before_relaxation": {"source": "a calculated one from the Alexandria database", "space_group": "P2_1/c", "cell": {"a": 5.749, "b": 6.89, "c": 10.116, "beta": 123.21}, "sites": [["Sc", "4e", 0.1278, 0.0323, 0.2523], ["Sc", "4e", 0.1969, 0.6964, 0.0525], ["Sc", "4e", 0.3812, 0.1663, 0.0539], ["C", "2a", 0, 0, 0], ["P", "4e", 0.3095, 0.1148, 0.7471]]}}, "values": {"formation_energy_eV_per_atom": -0.99, "energy_above_hull_meV_per_atom": 0, "cohesive_energy_eV_per_atom": 5.27, "band_gap_eV": 0.0, "states_at_fermi_level_per_eV_per_atom": 0.52, "unenhanced_sommerfeld_coefficient_mJ_per_K2_per_mol_of_atoms": 1.24, "density_g_per_cm3": 3.4, "volume_Å3_per_atom": 18.66, "magnetic_order": "ferromagnetic", "kind_of_order_is_decided_in_this_method": false, "net_moment_μB_per_formula_unit": 1.65, "dimensions_of_bonding": 3, "is_polar": false, "nearest_neighbours_Å": {"Sc–C": 2.24, "Sc–P": 2.64}, "neighbours": {"Sc1": "1 C at 2.24 Å, 3 P (1 at 2.64, 1 at 2.69 and 1 at 3.45 Å) and 12 Sc at 3.17 to 3.73 Å", "Sc2": "1 C at 2.29 Å, 3 P (1 at 2.71, 1 at 2.75 and 1 at 2.98 Å) and 10 Sc at 3.05 to 3.53 Å", "Sc3": "1 C at 2.27 Å, 3 P (1 at 2.65, 1 at 2.66 and 1 at 2.89 Å) and 9 Sc at 3.05 to 3.51 Å", "C": "6 Sc (2 at 2.24, 2 at 2.27 and 2 at 2.29 Å) [CSc₆ octahedron, angles 84 to 96°]", "P": "9 Sc (8 at 2.64 to 2.98 and 1 at 3.45 Å)"}, "lowest_mixture_of_other_formulas": [{"formula": "Sc3P2", "space_group": "Pnma", "share_of_atoms": 0.37, "formation_energy_eV_per_atom": -1.425, "structure_is_from": "the Materials Project"}, {"formula": "Sc2C", "space_group": "R-3m", "share_of_atoms": 0.333, "formation_energy_eV_per_atom": -0.579, "structure_is_by_analogy": true}, {"formula": "Sc3P", "space_group": "Pnma", "share_of_atoms": 0.296, "formation_energy_eV_per_atom": -0.893, "structure_is_from": "the Materials Project"}], "energy_above_that_mixture_meV_per_atom": -5}, "notes_on_the_results": {"notes": ["A rougher run with slight opposed spins ended close enough in energy to parallel spins that those may not be the lowest, so the kind of order isn't decided.", "Through its 1 C and 3 P, Sc1 shares a face with 1 Sc, edges with 4 Sc, and corners with 18 Sc (Sc–P/C–Sc 69 to 180°). Through its 1 C and 3 P, Sc2 shares edges with 7 Sc, and corners with 15 Sc (Sc–P/C–Sc 70 to 180°). Through its 1 C and 3 P, Sc3 shares a face with 1 Sc, edges with 5 Sc, and corners with 16 Sc (Sc–P/C–Sc 69 to 180°).", "The formation energy is relative to hcp Sc (ferromagnetic in r²SCAN, unlike the real metal; the moments lower that metal by about 40 meV per Sc atom), graphite and black P (measured enthalpies usually start from red P or else from white P, which lies higher).", "The relaxed crystal is itself among the listed phases, one from Alexandria.", "DFT often gives a metal weak moments that the real one lacks, so this one's may not be real."]}, "run_times": {"relaxation_and_ground_state": ["The learned potential PET-MAD, first guess at the structure, which DFT may not use (18 atoms): 15 s on 4 vCPUs (AMD EPYC).", "r²SCAN single point (18 atoms, 36 k-points, spin-polarised): 44 s on 4 vCPUs (AMD EPYC).", "r²SCAN single point, 10 runs (18 atoms): from 5 s (96 k-points, light settings) to 59 s (280 k-points, spin-polarised) on 16 vCPUs (AMD EPYC), summing to 4.4 min.", "r²SCAN relaxation, 2 runs (18 atoms, 120 k-points): 20 s (5 steps) and 65 s (spin-polarised, 6 steps) on 16 vCPUs (AMD EPYC).", "r²SCAN single point with band energies (18 atoms, 280 k-points, bands at 190 k-points, spin-polarised): 86 s on 16 vCPUs (AMD EPYC).", "Together these used 2.0 vCPU-hours."]}}